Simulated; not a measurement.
{"formula": "Mg4RhPd2Au", "space_group": "R-3m", "property": "relaxed structure and formation energy", "method": {"name": "r²SCAN", "program": "dft", "known_error": "On alloys and other crystals with few anions or none in our tests, it missed measured formation enthalpies by 0.05 eV per atom and volumes by 1.5% on average. Its competing phases and elements may have used any of our builds. Put on one zero, their energies agreed within 0.13 meV per atom in nine of ten, but about one magnetic run in fifty ended in another state."}, "notes": ["A learned potential took the relaxation's first steps, and DFT finished it. No distortion of lower symmetry was looked for, except any that an order of spins or orbitals brings, so the crystal may be unstable against one.", "The values with spin–orbit coupling rest on a further run, with no atom moved. All the others leave it out.", "The hull is built from a list of measured and predicted phases of these elements, in the same method. Most of those were relaxed by a learned potential and then loosely by DFT, which in a few left the potential's cell as it was.", "In our tests the cohesive energies of 22 transition metals missed by 0.4 eV per atom on average, and a compound carries its elements' errors in proportion.", "The states at the Fermi level are averaged over about 0.1 eV.", "A label such as Mg1 counts that element's sites, in the structure's order.", "The formation energy is relative to hcp Mg, fcc Rh, fcc Pd (ferromagnetic in r²SCAN, unlike the real metal; the moments lower that metal by about 10 meV per Pd atom) and fcc Au.", "Our list of phases has no other structure of this formula, so none was compared."], "values": {"formation_energy_eV_per_atom": -0.636, "energy_above_hull_meV_per_atom": 24, "cohesive_energy_eV_per_atom": 3.62, "band_gap_eV": 0.0, "states_at_fermi_level_per_eV_per_atom": 0.42, "unenhanced_sommerfeld_coefficient_mJ_per_K2_per_mol_of_atoms": 0.98, "density_g_per_cm3": 8.02, "volume_Å3_per_atom": 15.79, "magnetic_order": "none", "formation_energy_with_spin_orbit_eV_per_atom": -0.637, "band_gap_with_spin_orbit_eV": 0.0, "states_at_fermi_level_with_spin_orbit_per_eV_per_atom": 0.42, "dimensions_of_bonding": 3, "is_polar": false, "nearest_neighbours_Å": {"Mg–Rh": 2.67, "Mg–Pd": 2.69, "Mg–Au": 2.76}, "neighbours": {"Mg1": "1 Rh at 2.67 Å, 4 Pd (3 at 2.71 and 1 at 2.80 Å), 3 Au at 2.76 Å and 6 Mg (3 at 3.16 and 3 at 3.25 Å)", "Mg2": "4 Pd (1 at 2.69 and 3 at 2.76 Å), 3 Rh at 2.72 Å, 1 Au at 2.80 Å and 6 Mg (3 at 3.09 and 3 at 3.16 Å)", "Rh": "8 Mg (2 at 2.67 and 6 at 2.72 Å) and 6 Pd at 3.17 Å", "Pd": "8 Mg at 2.69 to 2.80 Å, 3 Au at 3.16 Å and 3 Rh at 3.17 Å", "Au": "8 Mg (6 at 2.76 and 2 at 2.80 Å) and 6 Pd at 3.16 Å"}, "lowest_mixture_of_other_formulas": [{"formula": "Mg3RhPd2", "space_group": "Cmmm", "share_of_atoms": 0.643, "formation_energy_eV_per_atom": -0.676, "structure_is_by_analogy": true}, {"formula": "Mg4PdAu3", "space_group": "R-3m", "share_of_atoms": 0.286, "formation_energy_eV_per_atom": -0.642, "structure_is_from": "Alexandria"}, {"formula": "Mg2RhAu", "space_group": "P4/mmm", "share_of_atoms": 0.071, "formation_energy_eV_per_atom": -0.59, "structure_is_from": "OQMD"}], "energy_above_that_mixture_meV_per_atom": 24}, "structure": {"cell": {"a": 4.469, "c": 21.919}, "sites": [["Mg", "6c", 0, 0, 0.1217], ["Mg", "6c", 0, 0, 0.3722], ["Rh", "3a", 0, 0, 0], ["Pd", "6c", 0, 0, 0.2495], ["Au", "3b", 0, 0, 0.5]], "relaxed_in": "r²SCAN", "before_relaxation": {"source": "a calculated one from the Alexandria database", "space_group": "R-3m", "cell": {"a": 4.512, "c": 22.138}, "sites": [["Mg", "6c", 0, 0, 0.1217], ["Mg", "6c", 0, 0, 0.3723], ["Rh", "3a", 0, 0, 0], ["Pd", "6c", 0, 0, 0.2499], ["Au", "3b", 0, 0, 0.5]]}}, "notes_on_the_results": {"notes": ["No lower state came from starting with parallel or opposed spins."]}, "run_times": {"relaxation_and_ground_state": ["The learned potential PET-MAD, first guess at the structure, which DFT may not use (8 atoms): 11 s on 4 vCPUs (AMD EPYC).", "r²SCAN single point, 7 runs: from 6 s (8 atoms, 256 k-points, light settings) to 19 s (16 atoms, 128 k-points, spin-polarised, light settings) on 4 vCPUs (AMD EPYC), summing to 77 s.", "r²SCAN single point, 2 runs (16 atoms, 128 k-points, spin-polarised, light settings): 15 to 16 s each on 16 vCPUs (AMD EPYC).", "r²SCAN relaxation (8 atoms, 338 k-points, 5 steps): 17 s on 4 vCPUs (AMD EPYC).", "r²SCAN relaxation (8 atoms, 864 k-points, 4 steps): 11 s on 16 vCPUs (AMD EPYC).", "r²SCAN single point with band energies (8 atoms, 392 k-points, bands at 180 k-points): 6 s on 16 vCPUs (AMD EPYC).", "r²SCAN single point with density of states (8 atoms, 196 k-points, 1,568-point k-mesh for the density of states): 12 s on 4 vCPUs (AMD EPYC).", "r²SCAN+SOC single point with density of states (8 atoms, 196 k-points, 1,568-point k-mesh for the density of states): 20 s on 16 vCPUs (AMD EPYC).", "Together these used 26 vCPU-minutes."]}}